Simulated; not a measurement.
{"material": "Pd₂Ga on GaN(10-10)", "family": "contacts to nitride semiconductors", "design": {"semiconductor": "GaN", "face": "(10-10)", "contact": "Pd2Ga"}, "name": "Pd₂Ga on GaN(10-10)", "semiconductor": "GaN", "semiconductor_face": "(10-10)", "contact": "Pd2Ga", "contact_structure": "relaxed from COD 8102983", "contact_space_group": "Pnma", "spin": "none, so any magnetic order is left out", "terminating_element": null, "segregated_element": null, "method": "Periodic cells of alternating semiconductor and contact, each with two interfaces and its own orientation of the contact, which takes the strain. The learned potential PET-MAD chose each cell's endings and arrangement. Our DFT code then relaxed all but the semiconductor's middle in r²SCAN (PAW, 480 eV). A barrier joins r²SCAN's Fermi level to the bulk's HSE06 band edges through the electrostatic potential in that middle, with spin–orbit coupling in the valence edge. It and the interface energy are means of the cell's two interfaces. The interface energy is against the bulk semiconductor and the strained contact, whose strain energy is the learned potential's, at the chemical potentials given, which are in the middle of any range that is left free, and against the pure element for any added atoms. That with no reservoir has each cell at the potentials that favour it least, of those that the two crystals allow. A relaxation has settled once its forces are under 0.12 eV/Å and the next step promises under 0.03 eV, or once they are under 0.35 eV/Å and two steps have gained under 0.03 eV.", "check_against_measurements": {"summary": "This method failed its comparison with measurements on such contacts. Against published electron barriers of 13 contacts on GaN and AlN, it was 1.16 eV off (root mean square), though studies of n-type and p-type layers differ by more than that among themselves. Within one study, the difference between two contacts was 1.00 eV off, which is worse than the 0.42 eV of predicting none. AlGaN₂, BN, most compounds and interface energies are unchecked. That comparison came before the search was made to favour stoichiometric faces, and a rerun of most of its cases was still worse than predicting none. The calculated gaps of GaN and AlN are 3.15 and 5.61 eV, against a measured 3.43 (Liu et al., MRS Proceedings) and 6.02 (Physical Review B 82, 075208, 2010). So these values are this method's, and aren't known to be a real contact's.", "properties": {}}, "notes": ["with one cell, the barrier is that of the arrangement found, and another search could give a different one", "every interface is clean and at 0 K; the search lets the outer 3 to 4 Å of each crystal mix, which for a reactive metal can take up most or all of the contact, as that may be only 11 Å thick", "the search is short and can miss the lowest arrangement, and the barriers have no image lowering or band bending", "the k-mesh is shifted to leave out the zone's centre, so states at a band's very edge aren't sampled; a negative barrier means that the Fermi level lies in the band, and its size is rough", "VASP supplied the band edges' small steps from the k-mesh to the true extrema, and the spin–orbit shift", "in choosing the cells, any more or less N than a stoichiometric face has was priced at whichever end of the semiconductor's range of chemical potentials favours it least"], "electron_barrier_eV": 1.4, "hole_barrier_eV": 1.75, "hse06_band_gap_eV": 3.15, "interface_energy_J_per_m2": 1.4, "interface_energy_with_no_reservoir_J_per_m2": 1.64, "values_are": "means over the cells", "cells_without_a_result": 0, "barrier_standard_error_eV": 0.27, "barrier_standard_error_is": "from the 0.27 eV by which such a contact's cells usually scatter", "chemical_potentials_against_the_elements_eV": {"Ga": -0.65, "N": -0.65, "Pd": -0.65}, "cells": [{"contact_face": "(001)", "contact_strains_percent": [4.9, -6.3], "area_angstrom2": 66.2, "formula": "Ga88N64Pd42", "electron_barrier_eV": 1.4, "hole_barrier_eV": 1.75, "interface_energy_J_per_m2": 1.4, "k_mesh": [6, 2, 1], "largest_force_eV_per_angstrom": 0.11, "relaxation_settled": true, "thickest_mixed_layer_angstrom": 0.0, "contact_atoms": 66, "contact_atoms_over_3.6_angstrom_from_the_semiconductors": 50, "structure_from_the_learned_potential": {"lattice_angstrom": [[0.0, 5.194, 0.0], [-12.754, 0.0, 0.0], [4.274, 0.008, 37.426]], "species": ["Pd", "Pd", "Pd", "Pd", "Pd", "Pd", "Ga", "Ga", "Ga", "Pd", "Pd", "Pd", "Pd", "Pd", "Ga", "Pd", "Ga", "Ga", "Ga", "Ga", "N", "Ga", "Ga", "N", "N", "N", "N", "N", "Ga", "Ga", "N", "N", "Ga", "Ga", "Ga", "N", "Ga", "N", "Ga", "Ga", "N", "N", "N", "N", "N", "Ga", "N", "Ga", "Ga", "Ga", "Ga", "N", "Ga", "N", "Ga", "N", "Ga", "N", "Ga", "N", "Ga", "N", "Ga", "N", "Ga", "N", "Ga", "N", "Ga", "N", "Ga", "N", "Ga", "N", "Ga", "N", "Ga", "N", "Ga", "N", "Ga", "N", "Ga", "N", "Ga", "N", "Ga", "N", "Ga", "N", "Ga", "N", "Ga", "N", "Ga", "N", "Ga", "N", "Ga", "N", "Ga", "N", "Ga", "N", "Ga", "N", "Ga", "N", "Ga", "N", "Ga", "N", "Ga", "N", "Ga", "Ga", "Ga", "N", "Ga", "N", "N", "N", "N", "N", "Ga", "Ga", "N", "Ga", "N", "Ga", "Ga", "Ga", "N", "N", "Ga", "Ga", "N", "N", "N", "N", "N", "Ga", "Ga", "N", "Ga", "Ga", "Ga", "Ga", "Pd", "Ga", "Pd", "Pd", "Pd", "Pd", "Pd", "Ga", "Ga", "Ga", "Pd", "Pd", "Pd", "Pd", "Pd", "Pd", "Ga", "Ga", "Ga", "Pd", "Pd", "Pd", "Pd", "Pd", "Pd", "Ga", "Ga", "Ga", "Pd", "Pd", "Pd", "Pd", "Pd", "Pd", "Ga", "Ga", "Ga", "Pd", "Pd", "Pd", "Pd", "Pd", "Pd", "Ga", "Ga", "Ga"], "cartesian_positions_angstrom": [[-11.158, 0.84, -15.294], [-2.622, 0.792, -15.138], [-6.987, 0.775, -15.19], [-11.169, 3.434, -14.547], [-2.998, 3.352, -14.186], [-6.579, 3.337, -14.195], [-8.965, 4.526, -13.754], [-0.602, 4.517, -13.686], [-4.793, 5.11, -13.541], [-9.112, 1.92, -13.425], [-0.46, 1.908, -13.4], [-11.151, 0.198, -12.613], [-2.513, 0.305, -12.407], [-7.078, 0.304, -12.434], [-11.155, 2.675, -12.018], [-4.796, 1.935, -11.929], [-2.262, 2.775, -11.847], [-7.323, 2.776, -11.856], [-4.782, 5.22, -10.171], [-11.16, 5.181, -10.176], [-11.16, 3.211, -10.14], [-1.648, 5.204, -10.093], [-7.918, 5.205, -10.103], [-4.782, 3.283, -10.091], [-1.651, 3.253, -10.066], [-7.917, 3.254, -10.071], [-0.011, 0.625, -9.246], [-9.555, 0.626, -9.248], [-0.024, 2.579, -9.245], [-9.542, 2.58, -9.245], [-3.215, 0.662, -9.146], [-6.353, 0.662, -9.152], [-3.248, 2.613, -9.13], [-6.318, 2.612, -9.137], [-0.004, 5.184, -7.375], [-0.002, 3.226, -7.399], [-9.562, 5.185, -7.377], [-9.564, 3.226, -7.4], [-3.199, 5.194, -7.32], [-6.368, 5.194, -7.324], [-6.372, 3.244, -7.31], [-3.195, 3.244, -7.306], [-11.16, 0.632, -6.466], [-1.583, 0.638, -6.441], [-7.983, 0.638, -6.443], [-11.159, 2.594, -6.463], [-4.784, 0.647, -6.409], [-1.583, 2.596, -6.436], [-7.982, 2.596, -6.437], [-4.784, 2.599, -6.398], [-4.783, -0.0, -4.579], [-4.783, 3.243, -4.577], [-1.591, 0.0, -4.596], [-1.59, 3.237, -4.602], [-11.159, 0.001, -4.609], [-11.16, 3.234, -4.621], [-7.974, 0.0, -4.598], [-7.975, 3.237, -4.602], [-6.377, 2.599, -3.682], [-6.377, 0.642, -3.682], [-3.188, 2.599, -3.682], [-3.188, 0.642, -3.682], [0.0, 2.599, -3.682], [0.0, 0.642, -3.682], [-9.565, 2.599, -3.682], [-9.565, 0.642, -3.682], [-3.188, 0.002, -1.841], [-3.188, 3.239, -1.841], [0.0, 0.002, -1.841], [0.0, 3.239, -1.841], [-9.565, 0.002, -1.841], [-9.565, 3.239, -1.841], [-6.377, 0.002, -1.841], [-6.377, 3.239, -1.841], [-4.783, 2.599, -0.92], [-4.783, 0.642, -0.92], [-1.594, 2.599, -0.92], [-1.594, 0.642, -0.92], [-11.16, 2.599, -0.92], [-11.16, 0.642, -0.92], [-7.971, 2.599, -0.92], [-7.971, 0.642, -0.92], [-1.594, 0.002, 0.92], [-1.594, 3.239, 0.92], [-11.16, 0.002, 0.92], [-11.16, 3.239, 0.92], [-7.971, 0.002, 0.92], [-7.971, 3.239, 0.92], [-4.783, 0.002, 0.92], [-4.783, 3.239, 0.92], [-3.188, 2.599, 1.841], [-3.188, 0.642, 1.841], [0.0, 2.599, 1.841], [0.0, 0.642, 1.841], [-9.565, 2.599, 1.841], [-9.565, 0.642, 1.841], [-6.377, 2.599, 1.841], [-6.377, 0.642, 1.841], [0.0, 0.002, 3.682], [0.0, 3.239, 3.682], [-9.565, 0.002, 3.682], [-9.565, 3.239, 3.682], [-6.377, 0.002, 3.682], [-6.377, 3.239, 3.682], [-3.188, 0.002, 3.682], [-3.188, 3.239, 3.682], [-1.591, 2.6, 4.598], [-1.591, 0.642, 4.602], [-11.159, 2.6, 4.609], [-11.16, 0.639, 4.62], [-7.973, 2.6, 4.597], [-7.976, 0.642, 4.601], [-4.782, 2.599, 4.58], [-4.783, 0.648, 4.576], [-4.781, 5.202, 6.398], [-1.584, 5.2, 6.437], [-7.981, 5.199, 6.436], [-4.781, 3.251, 6.408], [-11.16, 5.198, 6.462], [-1.583, 3.243, 6.442], [-7.982, 3.242, 6.441], [-11.16, 3.236, 6.465], [-3.194, 0.656, 7.309], [-6.371, 0.656, 7.305], [-3.197, 2.606, 7.324], [-6.365, 2.606, 7.32], [-9.564, 0.638, 7.397], [-0.004, 2.598, 7.377], [-0.002, 0.638, 7.398], [-9.562, 2.597, 7.374], [-3.246, 5.223, 9.136], [-6.315, 5.222, 9.131], [-3.212, 3.272, 9.151], [-6.35, 3.272, 9.146], [-9.541, 5.189, 9.243], [-0.023, 5.19, 9.245], [-0.011, 3.237, 9.247], [-9.556, 3.236, 9.244], [-1.649, 0.674, 10.07], [-7.914, 0.672, 10.063], [-4.782, 0.702, 10.09], [-7.918, 2.622, 10.09], [-1.646, 2.624, 10.103], [-11.159, 0.63, 10.14], [-11.159, 2.6, 10.176], [-4.782, 2.64, 10.172], [-7.306, 0.194, 11.842], [-2.241, 0.2, 11.854], [-4.776, 4.552, 11.934], [-11.158, 0.092, 12.014], [-2.487, 2.926, 12.431], [-7.05, 2.916, 12.402], [-11.16, 2.812, 12.613], [-0.452, 4.532, 13.421], [-9.102, 4.517, 13.399], [-4.765, 2.529, 13.537], [-0.593, 1.945, 13.742], [-8.954, 1.931, 13.689], [-6.554, 0.764, 14.175], [-2.983, 0.757, 14.194], [-11.148, 0.849, 14.542], [-6.952, 3.4, 15.133], [-2.587, 3.386, 15.187], [-11.166, 3.449, 15.294], [-0.529, 4.669, 15.971], [-4.768, 4.686, 15.715], [-9.032, 4.673, 15.937], [-0.496, 1.943, 16.322], [-4.771, 1.994, 16.151], [-9.06, 1.948, 16.259], [-2.669, 0.253, 17.164], [-6.882, 0.256, 17.125], [-11.16, 0.233, 17.331], [-2.654, 2.699, 17.667], [-6.887, 2.708, 17.565], [-11.163, 2.706, 17.74], [-0.567, 3.948, 18.448], [-4.78, 3.949, 18.273], [-8.991, 3.928, 18.386], [-0.522, 1.354, 19.148], [-4.736, 1.349, 18.972], [-9.066, 1.331, 19.04], [-2.645, 0.102, 19.755], [-6.892, 0.107, 19.68], [-11.166, 0.11, 19.855], [-2.631, 2.848, 20.257], [-6.896, 2.827, 20.09], [-11.17, 2.852, 20.294], [-0.528, 4.586, 21.269], [-4.805, 4.534, 21.093], [-8.994, 4.539, 21.167], [-0.526, 2.085, 21.709], [-4.768, 2.066, 21.45], [-9.019, 2.07, 21.49]]}, "structure_relaxed_in_r2scan": {"lattice_angstrom": [[0.0, 5.194, 0.0], [-12.754, 0.0, 0.0], [4.275, 0.022, 37.405]], "species": ["Pd", "Pd", "Pd", "Pd", "Pd", "Pd", "Ga", "Ga", "Ga", "Pd", "Pd", "Pd", "Pd", "Pd", "Ga", "Pd", "Ga", "Ga", "Ga", "Ga", "N", "Ga", "Ga", "N", "N", "N", "N", "N", "Ga", "Ga", "N", "N", "Ga", "Ga", "Ga", "N", "Ga", "N", "Ga", "Ga", "N", "N", "N", "N", "N", "Ga", "N", "Ga", "Ga", "Ga", "Ga", "N", "Ga", "N", "Ga", "N", "Ga", "N", "Ga", "N", "Ga", "N", "Ga", "N", "Ga", "N", "Ga", "N", "Ga", "N", "Ga", "N", "Ga", "N", "Ga", "N", "Ga", "N", "Ga", "N", "Ga", "N", "Ga", "N", "Ga", "N", "Ga", "N", "Ga", "N", "Ga", "N", "Ga", "N", "Ga", "N", "Ga", "N", "Ga", "N", "Ga", "N", "Ga", "N", "Ga", "N", "Ga", "N", "Ga", "N", "Ga", "N", "Ga", "N", "Ga", "Ga", "Ga", "N", "Ga", "N", "N", "N", "N", "N", "Ga", "Ga", "N", "Ga", "N", "Ga", "Ga", "Ga", "N", "N", "Ga", "Ga", "N", "N", "N", "N", "N", "Ga", "Ga", "N", "Ga", "Ga", "Ga", "Ga", "Pd", "Ga", "Pd", "Pd", "Pd", "Pd", "Pd", "Ga", "Ga", "Ga", "Pd", "Pd", "Pd", "Pd", "Pd", "Pd", "Ga", "Ga", "Ga", "Pd", "Pd", "Pd", "Pd", "Pd", "Pd", "Ga", "Ga", "Ga", "Pd", "Pd", "Pd", "Pd", "Pd", "Pd", "Ga", "Ga", "Ga", "Pd", "Pd", "Pd", "Pd", "Pd", "Pd", "Ga", "Ga", "Ga"], "cartesian_positions_angstrom": [[-11.152, 0.831, -15.295], [-2.611, 0.784, -15.126], [-6.997, 0.764, -15.187], [-11.168, 3.422, -14.504], [-3.024, 3.345, -14.147], [-6.556, 3.324, -14.157], [-8.956, 4.512, -13.722], [-0.614, 4.499, -13.647], [-4.794, 5.132, -13.55], [-9.107, 1.892, -13.427], [-0.462, 1.873, -13.406], [-11.151, 0.2, -12.606], [-2.528, 0.314, -12.375], [-7.062, 0.315, -12.407], [-11.155, 2.673, -12.026], [-4.792, 1.999, -12.027], [-2.205, 2.791, -11.854], [-7.377, 2.788, -11.856], [-4.784, 5.25, -10.227], [-11.159, 5.176, -10.176], [-11.16, 3.207, -10.137], [-1.639, 5.205, -10.079], [-7.926, 5.21, -10.093], [-4.783, 3.3, -10.097], [-1.65, 3.259, -10.05], [-7.918, 3.262, -10.054], [-0.004, 0.63, -9.232], [-9.56, 0.631, -9.233], [-0.02, 2.58, -9.241], [-9.545, 2.582, -9.241], [-3.215, 0.674, -9.152], [-6.352, 0.675, -9.155], [-3.258, 2.627, -9.142], [-6.31, 2.628, -9.146], [-0.002, 5.185, -7.375], [-0.001, 3.229, -7.388], [-9.562, 5.186, -7.377], [-9.565, 3.23, -7.388], [-3.202, 5.198, -7.333], [-6.365, 5.199, -7.337], [-6.371, 3.25, -7.304], [-3.195, 3.25, -7.302], [-11.159, 0.635, -6.46], [-1.585, 0.641, -6.441], [-7.981, 0.641, -6.441], [-11.159, 2.595, -6.463], [-4.784, 0.651, -6.408], [-1.586, 2.597, -6.44], [-7.979, 2.597, -6.441], [-4.784, 2.602, -6.401], [-4.783, -0.0, -4.584], [-4.783, 3.244, -4.572], [-1.592, 0.0, -4.601], [-1.59, 3.238, -4.597], [-11.159, 0.0, -4.61], [-11.16, 3.235, -4.613], [-7.973, 0.0, -4.602], [-7.975, 3.238, -4.598], [-6.377, 2.599, -3.682], [-6.377, 0.642, -3.682], [-3.188, 2.599, -3.682], [-3.188, 0.642, -3.682], [0.0, 2.599, -3.682], [0.0, 0.642, -3.682], [-9.565, 2.599, -3.682], [-9.565, 0.642, -3.682], [-3.188, 0.002, -1.841], [-3.188, 3.239, -1.841], [0.0, 0.002, -1.841], [0.0, 3.239, -1.841], [-9.565, 0.002, -1.841], [-9.565, 3.239, -1.841], [-6.377, 0.002, -1.841], [-6.377, 3.239, -1.841], [-4.783, 2.599, -0.92], [-4.783, 0.642, -0.92], [-1.594, 2.599, -0.92], [-1.594, 0.642, -0.92], [-11.16, 2.599, -0.92], [-11.16, 0.642, -0.92], [-7.971, 2.599, -0.92], [-7.971, 0.642, -0.92], [-1.594, 0.002, 0.92], [-1.594, 3.239, 0.92], [-11.16, 0.002, 0.92], [-11.16, 3.239, 0.92], [-7.971, 0.002, 0.92], [-7.971, 3.239, 0.92], [-4.783, 0.002, 0.92], [-4.783, 3.239, 0.92], [-3.188, 2.599, 1.841], [-3.188, 0.642, 1.841], [0.0, 2.599, 1.841], [0.0, 0.642, 1.841], [-9.565, 2.599, 1.841], [-9.565, 0.642, 1.841], [-6.377, 2.599, 1.841], [-6.377, 0.642, 1.841], [0.0, 0.002, 3.682], [0.0, 3.239, 3.682], [-9.565, 0.002, 3.682], [-9.565, 3.239, 3.682], [-6.377, 0.002, 3.682], [-6.377, 3.239, 3.682], [-3.188, 0.002, 3.682], [-3.188, 3.239, 3.682], [-1.592, 2.599, 4.602], [-1.59, 0.643, 4.597], [-11.16, 2.599, 4.61], [-11.16, 0.64, 4.613], [-7.973, 2.599, 4.602], [-7.975, 0.643, 4.597], [-4.782, 2.598, 4.585], [-4.782, 0.648, 4.572], [-4.781, 5.204, 6.402], [-1.586, 5.199, 6.441], [-7.979, 5.199, 6.441], [-4.781, 3.252, 6.408], [-11.16, 5.196, 6.463], [-1.584, 3.242, 6.441], [-7.98, 3.242, 6.441], [-11.16, 3.237, 6.459], [-3.194, 0.659, 7.304], [-6.37, 0.659, 7.302], [-3.2, 2.608, 7.337], [-6.363, 2.607, 7.334], [-9.565, 0.638, 7.388], [-0.003, 2.595, 7.378], [-0.0, 0.639, 7.388], [-9.563, 2.594, 7.375], [-3.255, 5.233, 9.146], [-6.307, 5.233, 9.143], [-3.213, 3.28, 9.155], [-6.35, 3.28, 9.152], [-9.545, 5.186, 9.242], [-0.02, 5.187, 9.242], [-0.005, 3.237, 9.234], [-9.562, 3.236, 9.232], [-1.647, 0.674, 10.055], [-7.916, 0.671, 10.051], [-4.782, 0.712, 10.096], [-7.927, 2.618, 10.08], [-1.639, 2.622, 10.094], [-11.159, 0.62, 10.138], [-11.16, 2.588, 10.178], [-4.781, 2.662, 10.227], [-7.36, 0.207, 11.855], [-2.189, 0.205, 11.858], [-4.774, 4.608, 12.025], [-11.164, 0.09, 12.028], [-2.503, 2.926, 12.408], [-7.038, 2.924, 12.376], [-11.167, 2.811, 12.608], [-0.46, 4.504, 13.43], [-9.105, 4.485, 13.409], [-4.772, 2.553, 13.552], [-0.61, 1.93, 13.724], [-8.949, 1.917, 13.654], [-6.537, 0.761, 14.146], [-3.012, 0.745, 14.159], [-11.152, 0.842, 14.507], [-6.961, 3.396, 15.13], [-2.575, 3.38, 15.188], [-11.173, 3.446, 15.297], [-0.522, 4.672, 15.989], [-4.771, 4.682, 15.72], [-9.045, 4.674, 15.954], [-0.502, 1.935, 16.31], [-4.769, 1.979, 16.13], [-9.061, 1.943, 16.23], [-2.675, 0.249, 17.157], [-6.882, 0.251, 17.117], [-11.16, 0.25, 17.333], [-2.661, 2.681, 17.664], [-6.888, 2.681, 17.552], [-11.164, 2.712, 17.738], [-0.57, 3.932, 18.444], [-4.788, 3.936, 18.261], [-8.987, 3.911, 18.381], [-0.509, 1.339, 19.148], [-4.728, 1.335, 18.966], [-9.064, 1.314, 19.03], [-2.635, 0.085, 19.744], [-6.888, 0.116, 19.67], [-11.163, 0.085, 19.858], [-2.621, 2.848, 20.252], [-6.891, 2.848, 20.076], [-11.168, 2.85, 20.291], [-0.527, 4.578, 21.279], [-4.794, 4.534, 21.098], [-8.99, 4.541, 21.183], [-0.524, 2.088, 21.691], [-4.774, 2.077, 21.419], [-9.006, 2.079, 21.456]]}}], "notes_on_the_results": {"notes": ["the search could add or remove atoms at the chemical potentials given, as if from a reservoir, and the interface energy includes what that gained; had the two crystals been their only source, with pure elements left over, the same cells would give 1.64 J/m², or less if those elements reacted in turn"]}, "run_times": ["structure search with the learned potential PET-MAD (194 atoms): 1,027 s on 16 vCPUs (AMD EPYC).", "r²SCAN relaxation in our DFT code (194 atoms): 392 s on 16 vCPUs (AMD EPYC).", "r²SCAN single point in our DFT code (194 atoms): 2,162 s on 16 vCPUs (Intel Xeon)."]}